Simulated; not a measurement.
{"formula": "KSb4F13", "space_group": "I-4", "property": "surface energy and band edges", "of": {"face": "(1 0 1)", "terminations": ["2 F, with F at 0.74 Å, Sb at 1.12 Å, SbF2 (out of SbF3) at 1.34 Å and F at 1.93 Å beneath it as cut", "F (out of SbF3), with Sb at 1.67 Å beneath it as cut"]}, "method": {"name": "r²SCAN on a slab", "program": "dft"}, "notes": ["The cut isn't flat, but goes round some atoms.", "The cut breaks 7.3 K–F (2.67 to 2.94 Å) bonds per nm², besides 10.9 Sb–F (2.68 to 2.73 Å) contacts, for the two new faces together.", "The slab's two sides differ, so its energy and stress are their means, and any pair of numbers is in the order of the terminations.", "The slab is bare and stoichiometric. A learned potential (PET-OMat) chose its cut.", "The values leave out spin–orbit coupling.", "The remaining notes are on the crystal's structure and ground state.", "The gap of a halide in r²SCAN is typically 25 to 35% too narrow, by our tests."], "caution": "Some of these results are doubtful; see the notes after them.", "values": {"mean_surface_energy_J_per_m2": null, "ionisation_energy_eV": null, "electron_affinity_eV": null}, "structure": {"cell": {"a": 9.551, "c": 6.371}, "sites": [["K", "2a", 0, 0, 0], ["Sb", "8g", 0.0241, 0.2979, 0.497], ["F", "2c", 0, 0.5, 0.25], ["F", "8g", 0.0709, 0.8501, 0.6633], ["F", "8g", 0.0846, 0.3675, 0.9032], ["F", "8g", 0.0959, 0.7701, 0.2713]], "relaxed_in": "r²SCAN", "starting_structure": "a calculated one from the Materials Project", "slab": {"atoms": 54, "thickness_A": 15.9, "surface_cell": {"a": 7.47, "b": 7.47, "gamma": 79.5}}}, "ground_state": {"method": "r²SCAN", "program": "dft", "energy_above_hull_meV_per_atom": 0, "magnetic_order": "none"}, "notes_on_the_results": {"notes": ["As cut, the slab has an electric field inside, from a polar cut or from charge that passes between its sides, and it wasn't relaxed. Another termination of this face needn't have one. Such a field tilts a slab's levels, and makes its energy depend on its thickness. So its figures are unreliable, and none is given as a value."], "on_the_method": {"known_error": "None applies, since it gives no value."}}, "run_times": {"this_property": ["The learned potential PET-OMat, first guess at the structure, which DFT may not use (18 atoms): 9 s on 4 vCPUs (Intel Xeon).", "The learned potential PET-OMat, screening and relaxations of candidate slabs, 4 runs (at most 128 atoms): from 2.9 min (1 face) to 10 min (14 faces) on 16 vCPUs, summing to 21 min.", "r²SCAN single point, 21 runs: from 10 s (36 atoms, 24 k-points) to 22 min (180 atoms, 20 k-points, cell with vacuum) on 16 vCPUs, summing to 41 min.", "r²SCAN single point, 4 runs: from 28 s (18 atoms, 42 k-points) to 78 s (72 atoms, 2 k-points, cell with vacuum) on 4 vCPUs (Intel Xeon), summing to 3.1 min.", "r²SCAN relaxation in a fixed cell, 8 runs (6 k-points, cell with vacuum): from 30 s (54 atoms, 8 steps) to 3.8 min (108 atoms, 7 steps) on 16 vCPUs, summing to 11 min.", "r²SCAN single point with band energies, 4 runs (cell with vacuum): from 2.1 min (90 atoms, 12 k-points, bands at 14 k-points) to 5.0 min (108 atoms, 8 k-points, bands at 14 k-points) on 16 vCPUs (Intel Xeon), summing to 15 min.", "r²SCAN single point with band energies, 2 runs (18 atoms, bands at 1 k-point): 12 s (3×3×3 k-mesh) and 15 s (45 k-points) on 4 vCPUs (Intel Xeon).", "HSE06 single point with band energies (18 atoms, 3×3×3 k-mesh, bands at 2 k-points): 32 s on 16 vCPUs (AMD EPYC).", "HSE06 single point, 4 runs (cell with vacuum): from 42 s (54 atoms, 4 k-points) to 98 s (72 atoms, 2 k-points) on 16 vCPUs, summing to 4.6 min.", "Together these used 25 vCPU-hours.", "These runs were for 8 cuts of its faces together."]}}